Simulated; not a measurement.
{"formula": "Ag3AuF12", "space_group": "P-1", "property": "surface energy and work function", "of": {"face": "(0 1 0)", "terminations": ["half a plane of F, with 2 F at 0.86 Å and F at 1.62 Å beneath it as cut", "half a plane of F, with Ag2F2 at 1.10 Å beneath it as cut"]}, "method": {"name": "r²SCAN on a slab", "program": "dft", "known_error": "In our r²SCAN tests on four faces of Fe and Ni, work functions were 0.25 to 1.0 eV too low, and Fe's mean surface energy matched measurement; other magnets' are untested."}, "notes": ["The slab was started in the crystal's magnetic order, and no other was tried at the face.", "The surface stress is rough: in our test on one face of a metal, it went from 0.8 to 1.9 N/m with the mesh and the thickness.", "The moments are sizes, for each element's outermost atoms, however deep those lie. Each is within a sphere whose radius is about 0.4 of its atom's shortest bond, so a change in that bond at the face changes the value by that alone.", "The cut leaves half of one plane on each side, and a face that ends in a whole plane can have very different values.", "The cut breaks 9.8 Ag–F (1.93 to 2.34 Å) bonds per nm², for the two new faces together.", "The slab's two sides differ, so its energy and stress are their means, and any pair of numbers is in the order of the terminations.", "The slab is bare and stoichiometric. A learned potential (PET-OMat) chose its cut and starting positions, from which r²SCAN relaxed it, with its middle held. A reconstruction may have been missed, and no other thickness was tried.", "The values leave out spin–orbit coupling.", "The remaining notes are on the crystal's structure and ground state.", "Without a U, r²SCAN can turn an insulating oxide or halide with moments into a metal.", "r²SCAN can give a metal moments that are too large, or that the real one lacks, and can choose the wrong order."], "caution": "Some of these results are doubtful; see the notes after them.", "values": {"mean_surface_energy_J_per_m2": 0.46, "work_function_eV": null, "mean_tensile_surface_stress_averaged_over_directions_N_per_m": 0.2, "outer_atoms_move_out_from_slab_middle_A": [{"F": 0.01}, {"F": 0.17}], "moment_within_spheres_of_topmost_atoms_μB": [{"Ag": 0.15}, {"Ag": 0.0}], "their_moment_within_spheres_in_the_crystal_μB": [{"Ag": 0.0}, {"Ag": 0.36}]}, "structure": {"cell": {"a": 5.248, "b": 5.722, "c": 7.834, "alpha": 79.6, "beta": 85.96, "gamma": 87.26}, "sites": [["Ag", "1a", 0, 0, 0], ["Ag", "1b", 0, 0, 0.5], ["Ag", "1e", 0.5, 0.5, 0], ["Au", "1h", 0.5, 0.5, 0.5], ["F", "2i", 0.1063, 0.0031, 0.746], ["F", "2i", 0.1812, 0.6596, 0.0733], ["F", "2i", 0.2272, 0.3475, 0.4152], ["F", "2i", 0.3428, 0.1962, 0.0611], ["F", "2i", 0.2936, 0.5211, 0.7079], ["F", "2i", 0.3629, 0.8093, 0.4026]], "relaxed_in": "r²SCAN", "starting_structure": "a guess, made by putting other elements into another crystal's structure, and relaxing or resizing it with learned potentials", "slab": {"atoms": 32, "thickness_A": 11.2, "surface_cell": {"a": 5.25, "b": 7.83, "gamma": 94.0}}}, "ground_state": {"method": "r²SCAN", "program": "dft", "energy_above_hull_meV_per_atom": 0, "magnetic_order": "ferrimagnetic", "kind_of_order_is_decided_in_this_method": false}, "notes_on_the_results": {"notes": ["The crystal has next to no gap, but the slab has one of 0.28 eV, and its Fermi level is taken at the middle of that. So its levels are unreliable, and aren't given as values.", "Another cut of this face gives 0.55 J/m², as the mean of its two sides.", "Another cut of this face gives 0.61 J/m², as the mean of its two sides."]}, "run_times": {"this_property": ["The learned potential PET-OMat, first guess at the structure, which DFT may not use (16 atoms): 12 s on 4 vCPUs (AMD EPYC).", "The learned potential PET-OMat, screening and relaxations of candidate slabs, 4 runs: from 2.5 min (at most 96 atoms, 1 face) to 12 min (at most 96 atoms, 14 faces) on 16 vCPUs (AMD EPYC), summing to 22 min.", "r²SCAN relaxation in a fixed cell, 7 runs (spin-polarised, cell with vacuum): from 2.9 min (32 atoms, 35 k-points, 8 steps) to 15 min (64 atoms, 28 k-points, 9 steps) on 16 vCPUs (AMD EPYC), summing to 41 min.", "r²SCAN single point, 11 runs (spin-polarised): from 80 s (16 atoms, 882 k-points) to 6.4 min (64 atoms, 55 k-points, cell with vacuum) on 16 vCPUs, summing to 39 min.", "r²SCAN single point with band energies, 2 runs (spin-polarised, cell with vacuum): 3.7 min (32 atoms, 77 k-points, bands at 29 k-points) and 7.4 min (64 atoms, 36 k-points, bands at 14 k-points) on 16 vCPUs (AMD EPYC).", "Together these used 30 vCPU-hours.", "These runs were for 6 cuts of its faces together."]}}